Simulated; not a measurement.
{"formula": "YMnO3", "space_group": "P6_3cm", "property": "each d shell's own U and V, and the gap and moments with them", "method": {"name": "linear response for U and V, starting from the crystal as relaxed in r²SCAN+U (U = 1.7 eV on Mn)", "program": "dft", "settings": {"element": "Mn"}, "run_in": "PBEsol+U+V", "as_run": ["The DFT code calculated U and V by linear response in PBEsol, in the ground state's magnetic order and with no atom moved, and repeated that until they were self-consistent."], "by_quantity": ["band gap, spin moment of Mn: PBEsol with its own U and V"], "in_general": "U, the repulsion within a d shell, and V, that with the ligands' p shells, come from their occupations' response to shifted levels, self-consistently in PBEsol, on the ground state's structure and magnetic order. A U belongs to its functional and orbitals, here the 2+ ions'. Gaps missed measured ones by 0.7 eV on average. A 3d oxide's valence top can be falsely O p, as in LiCoO₂. The DFT code calculates the states, their responses and each U and V. Our own scripts take means, gaps and orbitals' shares from its outputs, and the middle of any V that it gives only as a range.", "caveats": ["U and V are calculated, but the orbitals on which they act were chosen here partly for giving gaps nearer to some measured ones, perhaps including this crystal's."]}, "notes": ["The DFT code calculated U and V by linear response in PBEsol, in the ground state's magnetic order and with no atom moved, and repeated that until they were self-consistent."], "structure": {"cell": {"a": 6.138, "c": 11.446}, "sites": [["Y", "2a", 0, 0, 0], ["Y", "4b", "1/3", "2/3", 0.044], ["Mn", "6c", 0.3338, 0, 0.2753], ["O", "2a", 0, 0, 0.2986], ["O", "4b", "1/3", "2/3", 0.2561], ["O", "6c", 0.3066, 0, 0.1122], ["O", "6c", 0.3596, 0, 0.4383]], "relaxed_in": "r²SCAN+U (U = 1.7 eV on Mn)", "starting_structure": "a measured one from the Crystallography Open Database"}, "values": {"mean_U_by_linear_response_in_eV": 6.96, "mean_V_to_the_ligands_by_linear_response_in_eV": 1.15, "band_gap_by_PBEsol+U+V_in_eV": 1.7, "largest_moment_of_an_atom_by_PBEsol+U+V_in_μB": 3.33, "d_share_of_the_valence-band_top_by_PBEsol+U+V_in_%": 10}, "notes_on_the_results": {"notes": ["U: Mn 6.88 to 6.99, Y1 2.86 and Y2 2.86 eV. V: Mn–O 1.28 to 1.35 eV at 1.87 Å and 1.04 eV at 2.07 Å, with 1.05 eV at lengths between; Y–O 0.82 to 0.88 eV at 2.27 Å and 0.72 eV at 2.43 Å, with 0.79 to 0.88 eV at lengths between.", "Raising the d levels of one Mn atom drives electrons out of its shell at 0.167 per eV with the potential held, and at 0.0806 once the other electrons have responded, on average over the Mn atoms. U is roughly the difference of those two rates' reciprocals.", "Occupations of the natural d orbitals, out of 1: Mn, 4.99 electrons, majority 1.00 × 4, 0.50 and minority 0.23, 0.07 × 4; Y1, 1.32 electrons, 0.18 × 2, 0.13, 0.09 × 2 of each spin; Y2, 1.30 electrons, 0.18 × 2, 0.12, 0.09 × 2 of each spin.", "Band gap: U and V give 1.70 eV, the same U alone gives 1.18 eV, and plain PBEsol gives 0.51 eV.", "Moments within atomic spheres, with U and V, with the same U alone and with neither, in turn: Mn 3.32, 3.41 and 2.93 to 3.04 μB.", "Within 0.3 eV of the k-mesh's band edges, the valence band is 88% O p and 8% Mn d, and the conduction band 46% Mn d, 23% O p, 3% Y d and 28% other orbitals. Here d is counted on the 2+ ions' orbitals, and the other orbitals are all the rest, such as s bands and the other cations' empty shells. So large a U sinks the filled d levels too far: the top came out mostly O p even in oxides whose real top is a 3d shell's, such as LiCoO₂, so this can't show whether the real top is d or p.", "The valence band's top has the majority spin, by 0.14 eV, and the conduction band's bottom has the majority spin, by 0.71 eV."], "on_the_method": {"caveats": ["Its ground state is ferrimagnetic by opposed spins, unequal in size or number, on sites that are all alike in the starting structure."]}}, "run_times": {"this_calculation": ["PBEsol+U+V self-consistent Hubbard parameters by DFPT with ground states and bands (30 atoms, 4 k-points, 3-point q-mesh, spin-polarised): 12 min on 60 vCPUs (AMD EPYC)."]}}